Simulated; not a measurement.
{"title": "On CoCl₂(10-14) with one added CoCl₂ unit, one Co atom takes 2 H in exchange for the surface's halide", "sort": "ligand exchange", "process": "A model of a step in thermal atomic layer etching. Materials and reagents are varied systematically, so this pair needn't be a known or workable etch.", "surface": "CoCl₂(10-14) with one added CoCl₂ unit. The reacting atom is the added Co. As prepared it has 4 Cl as neighbours, of which 1 Cl is terminal. But the starting surface here is a rebuilt form that a search found, 0.15 eV below the prepared one in r²SCAN+rVV10, in which the Co atom has moved 2.9 Å and has 4 Cl as neighbours.", "notation": "Each energy is that of its equation's right side less the left, so it's negative where energy is released. What isn't in square brackets is a gas.", "series": [{"series": "On chlorides, heavier halides and chlorinated surfaces, a metal atom takes 2 H in exchange for the surface's halide", "what_changes": "the surface", "here": "CoCl₂(10-14) with one added CoCl₂ unit"}, {"series": "On CoCl₂(10-14) with one added CoCl₂ unit, one Co atom takes 2 of an anionic ligand in exchange for the surface's halide", "what_changes": "the ligand", "here": "H"}, {"series": "On CoCl₂(10-14) with one added CoCl₂ unit, one Co atom takes one H after another", "what_changes": "their number", "here": 2}, {"series": "On chlorides, heavier halides and chlorinated surfaces, a metal atom takes as many H as its valence", "what_changes": "the surface", "here": "CoCl₂(10-14) with one added CoCl₂ unit"}], "method": {"slab": "The slab was cut from the crystal, at r²SCAN+rVV10's lattice, as a stoichiometric and nonpolar one whose ending the learned potential PET-MAD chose. Both its sides were relaxed in r²SCAN+rVV10 before its lowest atoms were held. One formula unit was then put on top, in the lowest place that the potential found, as a model of a rough surface. Its ions start in high spin, all parallel. The searches for lower electronic states keep that order, and no Hubbard U is used. For this record DFT relaxed all but the 18 held atoms of the slab's 75 (Co₂₅Cl₅₀), in a periodic cell of 12.70 by 12.70 Å at 67° (1.49 nm²) that is 30 Å high.", "dft": "Plane-wave PAW DFT in our DFT code, with a cutoff of 570 eV (around which the plane waves fade out), the Γ point alone, Gaussian smearing of 0.02 eV and a dipole correction. Each gas is one molecule in a box, at the same cutoff. Structures were converged on r²SCAN+rVV10's own forces, to 0.03 eV/Å unless a doubt says otherwise, by our optimiser, in which a learned potential only chooses the next point. Each energy is then a single point with a search for lower electronic states, magnetic ones included. The values in HSE06-D3(BJ), rev-vdW-DF2, RPBE and ωB97M-V are such single points on r²SCAN+rVV10's structures, and not those methods' own minima or saddles. RPBE has no dispersion term, so can put a state that dispersion binds, as it does a large adsorbed molecule, far too high.", "search": "Each changed surface was searched with the potential PET-MAD-S 1.6, learned from r²SCAN without spin, with D3(BJ) added, in 288 to 576 relaxations from random starts, short hot dynamics, ligands placed anew and hops of anions. That potential was shown Mg in place of Co, and Zn for the reacting atom, and in a second search Co itself there, for low spin. The lowest forms were then annealed and ranked again by a second learned potential, for further starts. Only forms in which every ligand is whole and bonded to the reacting atom, and no other metal atom has moved by over 1.6 Å, were counted. Those counts include a deeper search, from new starts and with more moves of anions, for the surface with 2 H on its Co atom and 2 Cl fewer and the surface without its Co atom and 2 Cl. The vacancy was also searched without the limit on moves, which gained 0.1 eV at most. More starts were then made from these states' forms and their relatives' (with other ligands, or more or fewer, on this slab or a like one), and most were first relaxed and ranked with a second learned potential. Such a start led DFT to the given form of [the starting surface] and [the surface with 2 H on its Co atom and 2 Cl fewer]. This record's counts and times leave out that ranking, and the starts that weren't kept. Molecules' shapes and spins were searched with the learned potential OrbMol-v2. DFT relaxed the lowest one or few of each, and its own lowest is given. A lower form may exist.", "crystal": "The bulk crystal is CoCl₂ in the space group R-3m, relaxed in r²SCAN+rVV10, with a 7×7×7 mesh of k-points. It starts as a ferromagnet, and its largest moment in μB ends at 2.7 in HSE06-D3(BJ), 2.5 in RPBE, 2.5 in rev-vdW-DF2, 2.6 in r²SCAN+rVV10 and 2.7 in ωB97M-V."}, "known_errors": ["This sort missed our check against the temperatures at which chlorosilanes and TiCl₄ begin to etch fluoride powders, which tests only an order. Over 17 cases, the energy of an atom's whole removal from one flat face in r²SCAN+rVV10 put 28 of 38 like pairs (74%) in the measured order, where the mark was 75% and chance gives 50%. Those cases rest on seven slabs, and no other ligand or sort of surface was tested.", "A search with twice the effort and another seed led DFT to a form of one of the changed surfaces over 0.1 eV lower in 11 of 46 repeated cases (by up to 1.33 eV). Those repeats were made without any deeper search. On halides, slabs with 1.5 to 2.1 times the atoms changed 12 cases' energies by 0.076 eV on average (2.1% of their mean size), and by at most 0.22. VASP, on the same structures and where it found the same total moments, changed 26 cases' energies by 0.035 eV on average (1.3% of their mean size), and by at most 0.18. A finer k-mesh changed 24 cases' energies by 0.007 eV on average (0.2% of their mean size), and by at most 0.08.", "With two or more ligands on the atom, one search alone can miss a far lower form. ", "Molecules and crystals passed our check of the changes between like cases, against measured or tabulated enthalpies, which include the vibrations that these energies lack. r²SCAN+rVV10's mean errors, with their shares of the enthalpies' mean size, were 0.17 eV (5%) for 19 sublimations of halides, 0.10 eV (9%) for 13 gaseous dimers and adducts, 0.31 eV (33%) for 9 gas reactions that each exchange two to four F for Cl (half of it from InF₃ alone) and 0.33 eV (35%) for 4 reactions that form gaseous acetylacetonates. In the first two groups its values mostly lie above the enthalpies. On r²SCAN+rVV10's structures the four shares were 4, 8, 50 and 52% in HSE06-D3(BJ); 11, 10, 39 and 46% in rev-vdW-DF2; 43, 42, 41 and 53% in RPBE; 4, 5, 35 and 24% in ωB97M-V.", "Energies are electronic ones, extrapolated to no smearing, with no zero-point, thermal or entropy terms and no spin–orbit coupling. They hold for this slab and coverage, and the slab's size wasn't varied for this case.", "These are differences between minima. No barrier was calculated, nor any decomposition of the ligands, and each gas is the one written molecule, though some would condense or form larger ones."], "doubts": ["Some of these results are doubtful; see the notes after them."], "values": [{"quantity": "energy to take up the last ligand from its acid", "definition": "[the surface with 1 H on its Co atom and 1 Cl fewer] + H₂ → [the surface with 2 H on its Co atom and 2 Cl fewer] + HCl", "eV": {"r²SCAN+rVV10": 1.19, "HSE06-D3(BJ)": 1.81, "RPBE": 0.37}}, {"quantity": "energy for the atom to leave with its ligands", "definition": "[the surface with 2 H on its Co atom and 2 Cl fewer] → [the surface without its Co atom and 2 Cl] + CoH₂", "eV": {"r²SCAN+rVV10": 2.42, "HSE06-D3(BJ)": 1.34, "RPBE": 2.18}}, {"quantity": "energy for the atom to leave as its plain halide", "definition": "[the starting surface] → [the surface without its Co atom and 2 Cl] + CoCl₂", "eV": {"r²SCAN+rVV10": 1.56, "HSE06-D3(BJ)": 1.38, "rev-vdW-DF2": 1.44, "RPBE": 0.37, "ωB97M-V": 1.33}, "agreement": "The 4 methods with dispersion agree on the sign, and span 0.23 eV, or 15% of r²SCAN+rVV10's value. RPBE, without dispersion, has the same sign as r²SCAN+rVV10."}, {"quantity": "energy of the whole removal from this site", "definition": "[the starting surface] + 2 H₂ → [the surface without its Co atom and 2 Cl] + CoH₂ + 2 HCl", "eV": {"r²SCAN+rVV10": 4.93, "HSE06-D3(BJ)": 4.52, "rev-vdW-DF2": 4.7, "RPBE": 3.43, "ωB97M-V": 4.5}, "agreement": "The 4 methods with dispersion agree on the sign, and span 0.43 eV, or 9% of r²SCAN+rVV10's value. RPBE, without dispersion, has the same sign as r²SCAN+rVV10."}, {"quantity": "energy of the whole removal from the bulk crystal", "definition": "[one Co atom's share of the bulk crystal] + 2 H₂ → CoH₂ + 2 HCl", "eV": {"r²SCAN+rVV10": 5.67, "HSE06-D3(BJ)": 5.49, "rev-vdW-DF2": 5.15, "RPBE": 3.83, "ωB97M-V": 5.55}, "agreement": "The 4 methods with dispersion agree on the sign, and span 0.52 eV, or 9% of r²SCAN+rVV10's value. RPBE, without dispersion, has the same sign as r²SCAN+rVV10."}], "notes": ["With 1 H, the Co atom has moved 3.8 Å from its place in the rebuilt surface.", "In the search for the surface with 2 H on its Co atom and 2 Cl fewer, DFT met a form 0.37 eV lower in which a ligand broke up or bonded to another atom than a metal's. That form was passed over, so the state may be metastable.", "For the surface with 2 H on its Co atom and 2 Cl fewer, a form whose total moment is 2 μB smaller lies only 0.26 eV higher in r²SCAN+rVV10. The other methods didn't calculate it.", "With 2 H, the Co atom has moved 3.2 Å from its place in the rebuilt surface.", "In RPBE and rev-vdW-DF2 a slab has next to no gap where r²SCAN+rVV10 gives it one, so those values are less sure.", "HSE06-D3(BJ)'s values are less sure, since the program warned of the starting surface, the surface with 1 H on its Co atom and 1 Cl fewer, the surface with 2 H on its Co atom and 2 Cl fewer and the surface without its Co atom and 2 Cl (dispersion reference change).", "rev-vdW-DF2's values are less sure, since the program warned of the surface with 1 H on its Co atom and 1 Cl fewer (lower energy magnetic state)."], "states": {"about": "All of these are r²SCAN+rVV10's, unless a key names another method. An atom's number is its place in the cell, and a bonded neighbour is any atom within about 1.3 times the sum of the covalent radii. Atoms' moments are Hirshfeld's. A slab's gap and edges are those of the whole thin slab at its k-points, surface states and underside included, so they aren't the material's own. Where a molecule has no bound empty level, its LUMO is a state of its box. The dipole is the whole cell's, and is positive where its positive end is on top. Numbers differ from state to state. Positions are those of the reacting atom, its ligands and their bonded neighbours, or of the atoms around a vacancy, with the vacuum along +z.", "each": [{"state": "the starting surface", "formula": "Co₂₅Cl₅₀", "other_starts_relaxed_by_dft_lie_higher_by_eV": [0.15], "bonded_neighbours_Å": {"Co73": "Cl74 2.19, Cl75 2.19, Cl63 2.30, Cl45 2.39"}, "bonds_that_tie_it_to_the_surface_Å": {"Co73": [2.19, 2.19, 2.3, 2.39]}, "bader_charges_e": {"Co73": 1.1}, "moments_muB": {"cell": 75.0, "Co73": 2.51, "sizes on the other Co": "2.62 to 2.64"}, "gap_eV": {"r²SCAN+rVV10": 1.24, "HSE06-D3(BJ)": 3.71}, "band_edges_from_the_vacuum_eV": {"r²SCAN+rVV10": {"highest_filled": -6.59, "lowest_empty": -5.35}, "HSE06-D3(BJ)": {"highest_filled": -7.79, "lowest_empty": -4.08}}, "dipole_e_Å": -0.15, "positions_Å": "Cl45 9.24 -4.32 13.93; Cl63 7.39 -1.58 14.16; Co73 8.33 -3.00 15.70; Cl74 10.11 -1.91 16.36; Cl75 6.64 -4.23 16.36"}, {"state": "the surface with 1 H on its Co atom and 1 Cl fewer", "formula": "Co₂₅HCl₄₉", "other_starts_relaxed_by_dft_lie_higher_by_eV": [0.0, 0.34, 0.34, 0.34, 0.72, 0.72, 1.02], "bonded_neighbours_Å": {"Co72": "H75 1.64, Cl74 2.21, Cl61 2.30, Cl73 2.37"}, "bonds_that_tie_it_to_the_surface_Å": {"Co72": [2.21, 2.3, 2.37]}, "ligands'_bonds_to_metal_atoms_Å": ["H: H75–Co10 1.75, H75–Co72 1.64"], "rise_from_its_starting_place_Å": -0.29, "bader_charges_e": {"Co72": 0.98, "H75": -0.4}, "moments_muB": {"cell": 75.0, "Co72": 2.56, "sizes on the other Co": "2.62 to 2.65"}, "gap_eV": {"r²SCAN+rVV10": 1.34, "HSE06-D3(BJ)": 3.33}, "dipole_e_Å": -0.07}, {"state": "the surface with 2 H on its Co atom and 2 Cl fewer", "formula": "Co₂₅H₂Cl₄₈", "other_starts_relaxed_by_dft_lie_higher_by_eV": [0.26, 0.26, 0.27, 0.27, 0.27, 0.51, 0.61], "bonded_neighbours_Å": {"Co73": "H74 1.61, H75 1.62, Cl64 2.20, Cl49 2.34"}, "bonds_that_tie_it_to_the_surface_Å": {"Co73": [2.2, 2.34]}, "ligands'_bonds_to_metal_atoms_Å": ["H: H74–Co17 1.63, H74–Co73 1.61", "H: H75–Co17 1.63, H75–Co73 1.62"], "rise_from_its_starting_place_Å": -0.6, "bader_charges_e": {"Co73": 0.8, "H74": -0.26, "H75": -0.25, "sum over the ligands": -0.51}, "moments_muB": {"cell": 73.0, "Co73": 2.02, "sizes on the other Co": "1.86 to 2.64"}, "gap_eV": {"r²SCAN+rVV10": 0.58, "HSE06-D3(BJ)": 2.61}, "band_edges_from_the_vacuum_eV": {"r²SCAN+rVV10": {"highest_filled": -5.81, "lowest_empty": -5.23}, "HSE06-D3(BJ)": {"highest_filled": -6.58, "lowest_empty": -3.97}}, "dipole_e_Å": -0.05, "positions_Å": "Co17 7.10 -3.51 13.78; Cl49 6.07 -6.53 13.88; Cl64 3.86 -5.37 16.14; Co73 5.64 -4.59 15.10; H74 7.04 -3.86 15.37; H75 5.50 -3.38 14.02"}, {"state": "H₂", "formula": "H₂", "bonded_neighbours_Å": {"H1": "H2 0.74"}, "bader_charges_e": {"H1": 0.0, "H2": 0.0}}, {"state": "HCl", "formula": "HCl", "bonded_neighbours_Å": {"H1": "Cl2 1.28"}, "bader_charges_e": {"H1": 0.29, "Cl2": -0.29}}, {"state": "the surface without its Co atom and 2 Cl", "formula": "Co₂₄Cl₄₈", "other_starts_relaxed_by_dft_lie_higher_by_eV": [1.27], "bonded_neighbours_Å": {"Cl62": "Co15 2.32, Co17 2.32", "Cl45": "Co7 2.42, Co17 2.49, Co15 2.49", "Co17": "Cl62 2.32, Cl63 2.32, Cl47 2.35, Cl49 2.49, Cl45 2.49", "Co15": "Cl62 2.32, Cl72 2.32, Cl44 2.35, Cl60 2.49, Cl45 2.49", "Cl72": "Co10 2.32, Co15 2.32", "Co10": "Cl61 2.32, Cl72 2.32, Cl58 2.35, Cl60 2.49, Cl59 2.49"}, "moments_muB": {"cell": 72.0, "sizes on the other Co": "2.62 to 2.64"}, "gap_eV": {"r²SCAN+rVV10": 1.56, "HSE06-D3(BJ)": 3.9}, "dipole_e_Å": 0.01, "positions_Å": "Co10 17.50 11.90 13.64; Co15 14.56 9.95 13.64; Co17 11.62 8.00 13.64; Cl45 14.06 7.51 13.74; Cl62 12.31 10.15 14.15; Cl72 15.25 12.10 14.15"}, {"state": "CoH₂", "formula": "CoH₂", "other_starts_relaxed_by_dft_lie_higher_by_eV": [0.41], "bonded_neighbours_Å": {"Co1": "H3 1.56, H2 1.56"}, "bader_charges_e": {"Co1": 0.76, "H2": -0.38, "H3": -0.38}, "moments_muB": {"molecule": 3.0, "Co1": 2.84}, "homo_lumo_gap_eV": {"r²SCAN+rVV10": 2.25, "HSE06-D3(BJ)": 3.58}, "positions_Å": "Co1 8.08 7.68 8.41; H2 8.65 9.09 8.74; H3 7.36 6.92 7.26"}, {"state": "CoCl₂", "formula": "CoCl₂", "bonded_neighbours_Å": {"Co1": "Cl2 2.06, Cl3 2.06"}, "bader_charges_e": {"Co1": 1.06, "Cl3": -0.53}, "moments_muB": {"molecule": 3.0, "Co1": 2.58, "Cl2": 0.21, "Cl3": 0.21}}]}, "notes_on_the_results": {"doubts": ["In the surface with 2 H on its Co atom and 2 Cl fewer, the moment of Co17 (now 1.9 μB) has changed size, so electrons have moved or paired, which the equation doesn't show."]}, "run_times": ["r²SCAN+rVV10 relaxation in our DFT code, with the learned potential PET-MAD choosing the steps, 25 runs (72 to 75 atoms): 349 to 4,472 s each on 16 vCPUs (AMD EPYC, AMD EPYC 9755, Intel Xeon).", "r²SCAN+rVV10 single point in our DFT code, with a search for lower electronic states, 25 runs (72 to 75 atoms): 265 to 1,274 s each on 16 vCPUs (AMD EPYC, AMD EPYC 9755, Intel Xeon, Intel Xeon 6975P-C).", "search for low forms with the learned potential PET-MAD and D3(BJ), 9 runs (72 to 75 atoms): 466 to 1,332 s each on 16 vCPUs (AMD EPYC, Intel Xeon).", "search for low forms with the learned potential PET-MAD and D3(BJ) (75 atoms): 936 s on 32 vCPUs (AMD EPYC).", "rev-vdW-DF2 single point in our DFT code, with a search for lower electronic states, 5 runs (72 to 75 atoms): 110 to 761 s each on 16 vCPUs (AMD EPYC, AMD EPYC 9755).", "RPBE single point in our DFT code, with a search for lower electronic states, 5 runs (72 to 75 atoms): 76 to 642 s each on 16 vCPUs (AMD EPYC, AMD EPYC 9755, Intel Xeon).", "HSE06-D3(BJ) single point in our DFT code, with a search for lower electronic states, 5 runs (72 to 75 atoms): 45 to 78 s each on one H100.", "ωB97M-V single point in our DFT code, with a search for lower electronic states, 3 runs (72 to 75 atoms): 137 to 149 s each on one H100.", "anneals by molecular dynamics, and relaxations with a learned potential, and not DFT, 4 runs (72 to 75 atoms): 70 to 110 s each on one shared H100.", "search for a molecule's low forms with the learned potential OrbMol-v2, 4 runs (2 to 3 atoms): 9 to 26 s each on 8 vCPUs (AMD EPYC).", "r²SCAN+rVV10 relaxation of a molecule in our DFT code, with the learned potential OrbMol-v2 choosing the steps, 5 runs (2 to 3 atoms): 10 to 332 s each on 16 vCPUs (AMD EPYC, Intel Xeon).", "r²SCAN+rVV10 single point of a molecule in our DFT code, with a search for lower electronic states, 5 runs (2 to 3 atoms): 37 to 263 s each on 8 vCPUs (AMD EPYC, Intel Xeon).", "rev-vdW-DF2 single point of a molecule in our DFT code, with a search for lower electronic states, 4 runs (2 to 3 atoms): 16 to 140 s each on 8 vCPUs (AMD EPYC, Intel Xeon).", "RPBE single point of a molecule in our DFT code, with a search for lower electronic states, 4 runs (2 to 3 atoms): 8 to 84 s each on 8 vCPUs (AMD EPYC, Intel Xeon).", "HSE06-D3(BJ) single point of a molecule in our DFT code, with a search for lower electronic states, 3 runs (2 to 3 atoms): 17 to 195 s each on 8 vCPUs (AMD EPYC, Intel Xeon).", "ωB97M-V single point of a molecule in our DFT code, with a search for lower electronic states, 2 runs (2 atoms): 60 to 71 s each on 8 vCPUs (AMD EPYC).", "ωB97M-V single point in our DFT code, with a search for lower electronic states (72 atoms): 126 s on one H200.", "a run of our DFT code that needed more memory (3 atoms): 157 s on 8 vCPUs (AMD EPYC).", "ωB97M-V single point of a molecule in our DFT code, with a search for lower electronic states (3 atoms): 160 s on 16 vCPUs (AMD EPYC).", "HSE06-D3(BJ) single point of a molecule in our DFT code, with a search for lower electronic states (3 atoms): 17 s on one H200.", "ωB97M-V single point of a molecule in our DFT code, with a search for lower electronic states (3 atoms): 27 s on one H200.", "r²SCAN+rVV10 single point of the bulk crystal in our DFT code, with a search for lower electronic states (3 atoms): 8 s on 16 vCPUs (AMD EPYC).", "rev-vdW-DF2 single point of the bulk crystal in our DFT code, with a search for lower electronic states (3 atoms): 6 s on 16 vCPUs (AMD EPYC).", "RPBE single point of the bulk crystal in our DFT code, with a search for lower electronic states (3 atoms): 6 s on 16 vCPUs (AMD EPYC).", "HSE06-D3(BJ) single point of the bulk crystal in our DFT code, with a search for lower electronic states (3 atoms): 100 s on 16 vCPUs (AMD EPYC).", "ωB97M-V single point of the bulk crystal in our DFT code, with a search for lower electronic states (3 atoms): 30 s on one H200."]}